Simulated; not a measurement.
{"formula": "Y8Pd2Zn", "space_group": "C2/m", "property": "plasma frequency and Fermi velocity", "method": {"name": "r²SCAN", "program": "The DFT code and BoltzTraP2 26.3.1", "known_error": "In our tests on 28 metals, its plasma frequencies missed the measured ones by 13% in the median and were mostly too high, most of all in the magnets Fe and FeSn, at 1.7 and 2.6 times the measured."}, "notes": ["BoltzTraP2 interpolated the bands from 514 irreducible k-points. The sums over the Fermi surface are at 300 K, without spin–orbit coupling. The plasma frequency is Drude's, unscreened. All electrons are taken to have one mean free path λ, which isn't calculated. Correlations that make electrons heavier are left out.", "These are the figures of the magnetic order that is given, and can change much with that order."], "caution": "The crystal's structure or ground state is in some doubt; see the notes after the results.", "structure": {"cell": {"a": 17.696, "b": 5.137, "c": 6.819, "beta": 106.4}, "sites": [["Y", "4i", 0.0924, 0, 0.4584], ["Y", "4i", 0.171, 0, 0.9802], ["Y", "4i", 0.3, 0, 0.6764], ["Y", "4i", 0.4649, 0, 0.2144], ["Pd", "4i", 0.3148, 0, 0.279], ["Zn", "2a", 0, 0, 0]], "relaxed_in": "r²SCAN", "starting_structure": "a calculated one from the Alexandria database"}, "values": {"plasma_frequency_eV": 2.22, "rms_fermi_velocity_1e5_m_per_s": 2.27, "resistivity_times_mean_free_path_1e-16_ohm_m2": 24.1, "lowest_plasma_frequency_eV": 1.89, "highest_plasma_frequency_eV": 2.47, "resistivity_times_mean_free_path_along_best_axis_1e-16_ohm_m2": 20.0, "resistivity_times_mean_free_path_along_worst_axis_1e-16_ohm_m2": 32.8, "spin_polarisation_of_current_percent": -2}, "ground_state": {"method": "r²SCAN", "program": "dft", "energy_above_hull_meV_per_atom": 45, "magnetic_order": "ferromagnetic"}, "notes_on_the_results": {"notes": ["The plasma frequency is 2.47 eV along b, 2.27 at 8° from c and 1.89 at 8° from the normal to the bc plane, with a root mean square of 2.22.", "The resistivity times λ is 20.0 × 10⁻¹⁶ Ω m² along b, 22.7 at 3° from c and 32.8 at 3° from the normal to the bc plane, with a harmonic mean of 24.1.", "The mean plasma frequency is 1.56 eV for the majority spin and 1.59 eV for the minority spin, which add in squares. In these sums the two spins have 0.47 and 0.53 states per eV and atom, with root-mean-square velocities of 2.32 and 2.22 × 10⁵ m/s. With one relaxation time, the current's spin polarisation is 2%, in favour of the minority spin.", "The remaining notes are on the crystal's structure and ground state.", "DFT often gives a metal weak moments that the real one lacks, so this one's may not be real."]}, "run_times": {"this_property": ["r²SCAN single point with band energies, 5 runs (11 atoms, 320 k-points, spin-polarised): from 58 s (bands at 69 k-points) to 1.8 min (bands at 320 k-points) on 16 vCPUs (AMD EPYC), summing to 6.8 min.", "BoltzTraP2, band interpolation and Boltzmann transport, 3 runs (11 atoms, 17 bands): from 5 s (69 irreducible k-points) to 6 s (213 irreducible k-points) on 4 vCPUs (AMD EPYC), summing to 16 s.", "Together these used 1.8 vCPU-hours."]}}